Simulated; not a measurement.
{"formula": "K5PtAuO2", "space_group": "P4/mmm", "property": "refractive index and optical absorption", "method": {"name": "r²SCAN+rVV10 by independent particles, moved to HSE06's gap, without excitons, local fields, phonons or spin–orbit coupling", "program": "dft"}, "caution": "Some of these results are doubtful; see the notes after them.", "structure": {"cell": {"a": 5.235, "c": 9.071}, "sites": [["K", "1a", 0, 0, 0], ["K", "4i", 0, 0.5, 0.2891], ["Pt", "1b", 0, 0, 0.5], ["Au", "1c", 0.5, 0.5, 0], ["O", "2g", 0, 0, 0.275]], "relaxed_in": "r²SCAN+rVV10", "starting_structure": "a calculated one from the Alexandria database"}, "values": {"refractive_index_at_589_nm": null, "onset_of_direct_absorption_at_1_per_μm_eV": null}, "ground_state": {"method": "r²SCAN+rVV10", "program": "dft", "energy_above_hull_meV_per_atom": 86, "magnetic_order": "none"}, "notes_on_the_results": {"notes": ["The unshifted direct gap is under 0.15 eV. The dipoles grow as one over that gap, and a shift doesn't shrink them, so the absorption near the edge can be far too high. So none of the figures in these notes is given as a value.", "Optical spectrum by independent particles, in the DFT code with r²SCAN+rVV10, without excitons, local fields, phonons or spin–orbit coupling. Every transition is moved up by 0.68 eV, which makes the least direct gap 0.81 eV, as in HSE06. The band gap in HSE06 is 0.75 eV, and without phonons nothing is absorbed between the two.", "The transition across r²SCAN+rVV10's least direct gap, at R, is weak: its Kane energy 2|p|²/m is 0.09 eV, as a mean over polarisations (0.14 across c and 0.00 along c). That is summed over the 2 transitions within about 0.03 eV of the lowest. No transition at that point up to 3.0 eV higher has a mean Kane energy of 1 eV. But absorption is strong just above that gap, from transitions at other k-points, so this one doesn't describe the edge, which is given no Kane energy.", "Averaged over polarisations, absorption reaches 1 per μm (10⁴ cm⁻¹) at 0.81 eV, which is 0.06 eV above the band gap of 0.75 eV, and 10 per μm at 0.84 eV. At 589 nm (2.10 eV) it is 5.8 per μm.", "The polarisations' onsets lie close together: their spread, from where one reaches 1 per μm to where all do, is 0.02 eV.", "Up to 8 eV, the mean ε₂, smoothed by 0.1 eV, has peaks of 5.1 at 1.1 eV, 3.2 at 3.4 eV and 5.1 at 5.2 eV.", "With the ions held, the mean permittivity is 6.16 in the static limit, for a long-wave index of 2.48 and a birefringence of 0.026. At 589 nm the mean refractive index is 2.00 (1.89 across c and 2.20 along c), with a birefringence of 0.303. That photon's energy lies above the direct gap, so the index there is the real part of a complex one, and can change fast with the wavelength. The mean index rises by 0.2056 from 656 to 486 nm, for an Abbe number of 4.8, which doesn't count, since the crystal absorbs at or near those wavelengths.", "Sunlight (AM1.5G) offers 57.7 mA/cm² above the band gap of 0.75 eV, of which a film 500 nm thick on a mirror, with no reflection at its front, absorbs 53.4 by direct transitions. With only the radiative loss of a perfect absorber with that gap, the film's efficiency would be 23.1%.", "The shift exceeds the gap that it corrects, so the strength of the absorption near the edge is uncertain. If p, d or f levels of Pt and Au form a band edge, spin–orbit coupling mixes them, which can brighten a weak or forbidden transition, though not one that parity forbids.", "The remaining notes are on the crystal's structure and ground state.", "In r²SCAN+rVV10, a gap as narrow as this crystal's is often half the real one, or less.", "Spin–orbit coupling takes the ground state's density of states at the Fermi level from 0.00 to 0.91 per eV per atom."], "on_the_method": {"known_error": "Our tests don't cover a spectrum that fails its checks."}}, "run_times": {"this_property": ["HSE06 single point with band energies, 2 runs (9 atoms, 75 k-points): 12 s (bands at 7 k-points) and 35 s (bands at 8 k-points) on 16 vCPUs.", "HSE06 single point (9 atoms, 75 k-points): 8 s on 16 vCPUs (AMD EPYC).", "r²SCAN+rVV10 single point with independent-particle optics (9 atoms, 294 k-points, 147-point k-mesh for the optics, 97 bands, k·p interpolation between the k-points): 46 s on 4 vCPUs (Intel Xeon).", "r²SCAN+rVV10 single point with independent-particle optics (9 atoms, 294 k-points, 1 k-point for the optics, 18 empty bands): 40 s on 4 vCPUs (Intel Xeon).", "Together these used 20 vCPU-minutes."]}}